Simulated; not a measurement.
{"formula": "CdZnO2", "space_group": "R3m", "property": "electric field gradients and quadrupole couplings", "method": {"name": "r²SCAN", "program": "dft", "known_error": "In our tests on 74 crystals, 83 quadrupole couplings of various elements lay typically 10% from the measured ones, and within 25% four times in five, though small ones can be far off."}, "notes": ["The gradients are for atoms at rest. Vzz is the tensor's principal value of largest size. A coupling is the size of eQVzz/h, for the isotope's tabulated quadrupole moment Q (Stone, IAEA, INDC(NDS)-0833, 2021). A site's number counts its element's sites in the structure's order.", "The remaining notes are on the crystal's structure and ground state.", "The gap of an oxide of Zn, Cd, In or tetravalent Sn in r²SCAN is often half the real one."], "caution": "The crystal's structure or ground state is in some doubt; see the notes after the results.", "structure": {"cell": {"a": 3.363, "c": 17.013}, "sites": [["Cd", "3a", 0, 0, 0], ["Zn", "3a", 0, 0, 0.4973], ["O", "3a", 0, 0, 0.1288], ["O", "3a", 0, 0, 0.611]], "relaxed_in": "r²SCAN", "starting_structure": "a calculated one from the Alexandria database"}, "values": {"sites": {"Cd": {"Vzz_1e21_V_per_m2": -2.96, "asymmetry": 0.0}, "Zn": {"Vzz_1e21_V_per_m2": -1.68, "asymmetry": 0.0, "Vzz_axis": "along c (towards a neighbouring O)", "isotope": "67Zn", "quadrupole_coupling_size_MHz": 4.96, "highest_NQR_line_MHz": 1.49}, "O1": {"Vzz_1e21_V_per_m2": -0.57, "asymmetry": 0.0, "isotope": "17O", "quadrupole_coupling_size_MHz": 0.356, "highest_NQR_line_MHz": 0.107}, "O2": {"Vzz_1e21_V_per_m2": 3.02, "asymmetry": 0.0, "isotope": "17O", "quadrupole_coupling_size_MHz": 1.87, "highest_NQR_line_MHz": 0.56}}}, "ground_state": {"method": "r²SCAN", "program": "dft", "energy_above_hull_meV_per_atom": 100, "magnetic_order": "none"}, "notes_on_the_results": {"notes": ["The remaining notes are on the crystal's structure and ground state.", "Another structure of this formula, one from Alexandria in space group Pna2_1, lies 59 meV per atom below the crystal."]}, "run_times": {"this_property": ["r²SCAN single point with electric field gradients (4 atoms, 864 k-points): 8 s on 4 vCPUs (AMD EPYC)."]}}